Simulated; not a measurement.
{"formula": "HfNbMn4", "space_group": "F-43m", "property": "plasma frequency and Fermi velocity", "method": {"name": "r²SCAN", "program": "The DFT code and BoltzTraP2 26.3.1", "known_error": "In our tests on 28 metals, its plasma frequencies missed the measured ones by 13% in the median and were mostly too high, most of all in the magnets Fe and FeSn, at 1.7 and 2.6 times the measured."}, "notes": ["BoltzTraP2 interpolated the bands from 775 irreducible k-points. The sums over the Fermi surface are at 300 K, without spin–orbit coupling, averaged over magnetic domains. The plasma frequency is Drude's, unscreened. All electrons are taken to have one mean free path λ, which isn't calculated. Correlations that make electrons heavier are left out.", "These are the figures of the magnetic order that is given, and can change much with that order.", "The remaining notes are on the crystal's structure and ground state.", "r²SCAN can give a metal moments that are too large, or that the real one lacks, and can choose the wrong order.", "r²SCAN's large moments on Mn made several metals' volumes over 5% too large in our tests."], "caution": "The crystal's structure or ground state is in some doubt; see the notes after the results.", "structure": {"cell": {"a": 7.193}, "sites": [["Hf", "4a", 0, 0, 0], ["Nb", "4c", 0.25, 0.25, 0.25], ["Mn", "16e", 0.6252, 0.6252, 0.6252]], "relaxed_in": "r²SCAN", "starting_structure": "a calculated one from the Alexandria database"}, "values": {"plasma_frequency_eV": 0.88, "rms_fermi_velocity_1e5_m_per_s": 1.12, "resistivity_times_mean_free_path_1e-16_ohm_m2": 78.1}, "ground_state": {"method": "r²SCAN", "program": "dft", "energy_above_hull_meV_per_atom": 38, "magnetic_order": "antiferromagnetic"}, "notes_on_the_results": {"notes": ["On their own k-mesh, these sums have 0.37 states per eV and atom at the Fermi level.", "The remaining notes are on the crystal's structure and ground state.", "In its magnetic order, a distortion strains the crystal by up to 2.0% and shifts atoms by up to 0.09 Å, which is averaged out in the structure that is given."]}, "run_times": {"this_property": ["r²SCAN single point with band energies, 6 runs (12 atoms, 500 k-points, spin-polarised): from 34 s (bands at 115 k-points) to 2.2 min (bands at 387 k-points) on 16 vCPUs, summing to 8.4 min.", "BoltzTraP2, band interpolation and Boltzmann transport, 3 runs (12 atoms, 18 bands): from 8 s (115 irreducible k-points) to 9 s (775 irreducible k-points) on 4 vCPUs (AMD EPYC), summing to 25 s.", "Together these used 2.3 vCPU-hours."]}}